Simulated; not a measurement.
{"series": "B in place of Ga at the dislocations of GaAs", "what_changes": "the dislocation", "about": "These values are gathered from the members' own records, and the series may have further members that aren't given here. A pair of members is compared in the methods that have both. The methods disagree on it if two put it in opposite orders, each by more than any stated margin, and it's otherwise too close to tell if one is within that margin. Signs are counted likewise. A percentage is null where the mean size is within the margin. Agreement between methods doesn't show that they're right.", "quantities": [{"quantity": "the binding energy at the best place found, with the Fermi level at mid-gap unless a note says otherwise, in eV (positive for attraction)", "methods_and_checks": ["Plane-wave PAW DFT, on periodic arrays of dislocations 1 to 4 nm apart. r²SCAN relaxed the structures, and the other methods are single points. This kind of calculation missed its small check against measurements. In Si, r²SCAN binds neutral O 44% and neutral B 90% more strongly than measured, and neutral Au 53% more weakly, though measurements average over sites. A weaker check of sites, mostly against images of nitride alloys, passed with 9 of 10: in eight cases in GaN, AlN and diamond (four from one experiment) r²SCAN puts the solute on the observed side of the core, as its size alone would, and in GaN it picks the dislocation that gathers more Al, but not the one that gathers more Mg. Binding energies in other hosts, and the charge levels, are unchecked."], "members": [{"member": "30° Shockley partial (As core)", "r²SCAN": 0.31, "HSE06": 0.33, "dielectric-dependent r²SCAN hybrid": 0.32}, {"member": "30° Shockley partial (Ga core)", "r²SCAN": 0.37, "HSE06": 0.38, "dielectric-dependent r²SCAN hybrid": 0.38}, {"member": "90° Shockley partial (As core; double period)", "r²SCAN": 0.41, "HSE06": 0.43, "dielectric-dependent r²SCAN hybrid": 0.42}, {"member": "90° Shockley partial (Ga core; double period)", "r²SCAN": 0.46, "HSE06": 0.48, "dielectric-dependent r²SCAN hybrid": 0.48}, {"member": "Frank partial of vacancy type (As core)", "note": "Its Fermi level is 58% of the way up the gap. Its record lists doubts.", "r²SCAN": 0.43, "HSE06": 0.44, "dielectric-dependent r²SCAN hybrid": 0.45}, {"member": "Frank partial of vacancy type (Ga core)", "r²SCAN": 0.55, "HSE06": 0.56, "dielectric-dependent r²SCAN hybrid": 0.57}, {"member": "Lomer edge dislocation (As core)", "note": "Its Fermi level is 47% of the way up the gap. In r²SCAN the clean cell would itself take up charge at that Fermi level, so the neutral line isn't the true reference there. Its record lists other doubts.", "r²SCAN": 0.97, "HSE06": 1.02, "dielectric-dependent r²SCAN hybrid": 1.0}, {"member": "Lomer edge dislocation (Ga core)", "note": "Its Fermi level is 47% of the way up the gap. In r²SCAN the clean cell would itself take up charge at that Fermi level, so the neutral line isn't the true reference there. Its record lists other doubts.", "r²SCAN": 1.09, "HSE06": 1.13, "dielectric-dependent r²SCAN hybrid": 1.12}, {"member": "perfect screw dislocation (glide set)", "r²SCAN": 0.13, "HSE06": 0.13, "dielectric-dependent r²SCAN hybrid": 0.14}, {"member": "perfect 60° dislocation (As core)", "r²SCAN": 0.62, "HSE06": 0.64, "dielectric-dependent r²SCAN hybrid": 0.65}, {"member": "perfect 60° dislocation (Ga core)", "r²SCAN": 0.75, "HSE06": 0.78, "dielectric-dependent r²SCAN hybrid": 0.78}], "agreement": {"margin": 0.03, "all methods": {"on_each_member's_sign": {"agree": 11, "disagree": 0}, "on_each_pair's_order": {"agree": 53, "disagree": 0, "too_close_to_tell": 2}}, "HSE06 against r²SCAN": {"on_each_member's_sign": {"agree": 11, "disagree": 0}, "on_each_pair's_order": {"agree": 53, "disagree": 0, "too_close_to_tell": 2}, "mean_difference": 0.0209, "mean_absolute_difference_as_percent_of_the_mean_size": 3.8, "mean_absolute_difference_in_changes_between_members_as_percent_of_their_mean_size": 4.9}, "dielectric-dependent r²SCAN hybrid against r²SCAN": {"on_each_member's_sign": {"agree": 11, "disagree": 0}, "on_each_pair's_order": {"agree": 53, "disagree": 0, "too_close_to_tell": 2}, "mean_difference": 0.02, "mean_absolute_difference_as_percent_of_the_mean_size": 3.6, "mean_absolute_difference_in_changes_between_members_as_percent_of_their_mean_size": 3.1}}}]}